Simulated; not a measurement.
{"formula": "Sr6Y2Al4O15", "space_group": "C2", "property": "surface energy and band edges", "of": {"face": "(0 0 1)", "termination": "half a plane of Sr, with O at 0.26 Å beneath it as cut"}, "method": {"name": "r²SCAN on a slab, with HSE06 for the band edges that are marked so", "program": "dft", "known_error": "In our tests on ten faces, ionisation energies were on average 0.4 eV off in HSE06 and 0.8 in r²SCAN, and up to 1.1 and 1.7 too low (MgO), and seven faces' affinities 0.3 and 0.4 eV off on average, and up to 0.9 and 1.2; the surface energy is untested."}, "notes": ["Those differ slightly, which adds to the error of any difference between the runs, and can by itself fail a check.", "The band edges are the crystal's own, and leave out the face's states in the gap.", "The cut leaves half of one plane on each side, and a face that ends in a whole plane can have very different values.", "The cut breaks 23.8 Sr–O (2.51 to 3.04 Å) and 4.0 Y–O (2.24 Å) bonds per nm², for the two new faces together.", "The slab is bare and stoichiometric. A learned potential (PET-OMat) chose its cut and starting positions, from which r²SCAN relaxed it, with its middle held. A reconstruction may have been missed.", "The remaining notes are on the crystal's structure and ground state.", "The gap in r²SCAN is typically 20 to 30% too narrow, by our tests."], "caution": "Some of these results are doubtful; see the notes after them.", "values": {"surface_energy_J_per_m2": 1.27, "ionisation_energy_eV": 3.97, "electron_affinity_eV": -0.85, "ionisation_energy_hse06_eV": 4.63, "electron_affinity_hse06_eV": -1.09, "gap_at_face_eV": 1.92, "filled_surface_states_above_valence_top_eV": 1.08, "empty_surface_states_below_conduction_bottom_eV": 1.81, "tensile_surface_stress_averaged_over_directions_N_per_m": -0.8, "outer_atoms_move_out_from_slab_middle_A": {"Sr": {"least": -0.4, "greatest": -0.08}}}, "structure": {"cell": {"a": 17.579, "b": 5.732, "c": 7.698, "beta": 90.75}, "sites": [["Sr", "2a", 0, 0, 0], ["Sr", "2b", 0, 0.9354, 0.5], ["Sr", "4c", 0.1591, 0.5645, 0.9672], ["Sr", "4c", 0.1733, 0.5452, 0.5043], ["Y", "4c", 0.157, 0.0405, 0.2463], ["Al", "4c", 0.013, 0.5006, 0.2267], ["Al", "4c", 0.1907, 0.0522, 0.7561], ["O", "2a", 0, 0.5041, 0], ["O", "4c", 0.0432, 0.216, 0.272], ["O", "4c", 0.0706, 0.6139, 0.6918], ["O", "4c", 0.0883, 0.7041, 0.2589], ["O", "4c", 0.1371, 0.0327, 0.9482], ["O", "4c", 0.1591, 0.0401, 0.5372], ["O", "4c", 0.2399, 0.3199, 0.7668], ["O", "4c", 0.2394, 0.3292, 0.227]], "relaxed_in": "r²SCAN", "starting_structure": "a calculated one from the Materials Project", "slab": {"atoms": 162, "thickness_A": 23.1, "surface_cell": {"a": 5.73, "b": 17.58, "gamma": 90.0}}}, "ground_state": {"method": "r²SCAN", "program": "dft", "energy_above_hull_meV_per_atom": 0, "magnetic_order": "none"}, "notes_on_the_results": {"notes": ["The lowest of the face's empty states lies only 0.96 eV under the vacuum level, and so may reach well outside the face.", "Another cut of this face gives 1.3 J/m², as the mean of its two sides.", "Another cut of this face, which the learned potential puts about as low or lower, wasn't calculated to the end or failed a check."]}, "run_times": {"this_property": ["The learned potential PET-OMat, first guess at the structure, which DFT may not use (27 atoms): 13 s on 4 vCPUs (AMD EPYC).", "The learned potential PET-OMat, screening and relaxations of candidate slabs, 3 runs (at most 128 atoms): from 3.6 min (1 face) to 12 min (15 faces) on 16 vCPUs, summing to 21 min.", "r²SCAN single point, 28 runs: from 15 s (54 atoms, 6 k-points, cell with vacuum) to 11 min (162 atoms, 25 k-points, cell with vacuum) on 16 vCPUs (AMD EPYC), summing to 45 min.", "r²SCAN single point, 2 runs (27 atoms): 36 s (36 k-points) and 44 s (48 k-points) on 4 vCPUs (AMD EPYC).", "r²SCAN single point (81 atoms, 80 k-points, cell with vacuum): 19 min on 16 vCPUs (AMD EPYC).", "r²SCAN relaxation in a fixed cell, 12 runs (cell with vacuum): from 34 s (54 atoms, 6 k-points, 5 steps) to 3.2 min (162 atoms, 4 k-points, 7 steps) on 16 vCPUs (AMD EPYC), summing to 22 min.", "r²SCAN single point with band energies, 6 runs (cell with vacuum): from 2.1 min (81 atoms, 12 k-points, bands at 22 k-points) to 11 min (162 atoms, 8 k-points, bands at 18 k-points) on 16 vCPUs (AMD EPYC), summing to 28 min.", "r²SCAN single point with band energies, 2 runs (27 atoms, bands at 1 k-point): 17 s (15 k-points) and 25 s (30 k-points) on 4 vCPUs (AMD EPYC).", "HSE06 single point with band energies (27 atoms, 15 k-points, bands at 3 k-points): 45 s on 16 vCPUs (AMD EPYC).", "HSE06 single point, 3 runs (54 atoms, 6 k-points, cell with vacuum): 9.9 to 12 min each on 16 vCPUs (AMD EPYC), summing to 33 min.", "HSE06 single point, 2 runs (108 atoms, cell with vacuum): 69 min (4 k-points) and 81 min (3 k-points) on 32 vCPUs (AMD EPYC).", "Together these used 125 vCPU-hours.", "These runs were for 6 cuts of its faces together."]}}